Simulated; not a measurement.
{"formula": "ThBrCl", "space_group": "P3m1", "property": "relaxed structure and formation energy", "method": {"name": "r²SCAN+rVV10", "program": "dft", "known_error": "On layered crystals in our tests, it missed measured formation enthalpies by 0.08 eV per atom and volumes by 1.9% on average. Its competing phases and elements may have used any of our builds. Put on one zero, their energies agreed within 0.13 meV per atom in nine of ten, but about one magnetic run in fifty ended in another state."}, "notes": ["In our tests the cohesive energies of Th to Cm missed by up to 1 eV per atom.", "The formation energy is relative to fcc Th, solid Br₂ and Cl₂ molecules.", "Thorium has no stable isotope, so this crystal is radioactive.", "Its gap is called direct or indirect in the zone of the magnetic cell, which is twice as large as the crystal's primitive cell and folds its bands.", "r²SCAN+rVV10 can choose the wrong magnetic order, or give one to a crystal that really has none."], "caution": "Some of these results are doubtful; see the notes after them.", "values": {"formation_energy_eV_per_atom": -1.906, "cohesive_energy_eV_per_atom": 4.95, "band_gap_eV": 0.36, "gap_is_direct": false, "least_direct_gap_eV": 0.63, "density_g_per_cm3": 6.87, "volume_Å3_per_atom": 27.99, "magnetic_order": "antiferromagnetic", "kind_of_order_is_decided_in_this_method": false, "net_moment_μB_per_formula_unit": 0.0, "dimensions_of_bonding": 2, "is_polar": true, "nearest_neighbours_Å": {"Th–Cl": 2.91, "Th–Br": 3.02}, "neighbours": {"Th": "3 Cl at 2.91 Å, 3 Br at 3.02 Å and 6 Th at 3.66 Å [ThCl₃Br₃ octahedron, angles 74 to 104°]", "Br": "3 Th at 3.02 Å", "Cl": "3 Th at 2.91 Å"}, "energy_above_hull_meV_per_atom": null}, "structure": {"cell": {"a": 3.658, "c": 7.244}, "sites": [["Th", "1a", 0, 0, 0], ["Br", "1b", "1/3", "2/3", 0.2985], ["Cl", "1c", "2/3", "1/3", 0.7237]], "relaxed_in": "r²SCAN+rVV10", "before_relaxation": {"source": "a calculated one from the Alexandria database", "space_group": "P3m1", "cell": {"a": 3.668, "c": 8.174}, "sites": [["Th", "1a", 0, 0, 0], ["Br", "1b", "1/3", "2/3", 0.264], ["Cl", "1c", "2/3", "1/3", 0.7566]]}}, "notes_on_the_results": {"notes": ["A learned potential took the first steps in at least one of the crystal's relaxations, and DFT finished the one that gave this structure. No distortion of lower symmetry was looked for, except any that an order of spins or orbitals brings, so the crystal may be unstable against one.", "The energy above the hull has no value, since the competing phases weren't searched for spins that no one atom holds, which could lower them too. Nor were the elements, so the formation energy may be too low.", "Through its 3 Br and 3 Cl, Th shares edges with 6 Th.", "The strongest bonds, judged by their lengths, form layers, and the shortest contact between those is Br–Cl at 3.73 Å.", "The magnetic order is undecided, since the lowest states are too close to rank with confidence. The spin density's absolute value adds up to 0.82 μB per formula unit, and the moments within atomic spheres, without their signs, to 0.04. Before it's relaxed, this state lies 16.4 meV per atom below the one without spin. Another pattern of the spins is too close in energy to rank, so the pattern is in doubt, and with it the bands near the Fermi level. DFT often gives a crystal a spread spin that the real one lacks, so that spin, and any gap that it opens, may not be real.", "The lowest ferrimagnetic state lies 1.8 meV per atom above this one, with the full k-points and before either is relaxed.", "In its magnetic order, a distortion strains the crystal by up to 0.2%, which is averaged out in the structure that is given.", "Its bands and formation energy have no values with spin–orbit coupling, since the run with it ended with other moments than the run without, which may or may not be the coupling's doing."]}, "run_times": {"relaxation_and_ground_state": ["The learned potential PET-MAD, first guess at the structure, which DFT may not use (3 atoms): 15 s on 4 vCPUs (AMD EPYC).", "r²SCAN+rVV10 single point, 10 runs: from 5 s (3 atoms, 256 k-points, light settings) to 34 s (6 atoms, 128 k-points, spin-polarised, light settings) on 4 vCPUs (Intel Xeon), summing to 2.6 min.", "r²SCAN+rVV10 relaxation, 6 runs (3 atoms): from 12 s (243 k-points, 5 steps) to 37 s (243 k-points, spin-polarised, 7 steps) on 4 vCPUs (Intel Xeon), summing to 2.2 min.", "r²SCAN+rVV10 relaxation (3 atoms, 2,916 k-points, 5 steps): 51 s on 16 vCPUs (Intel Xeon).", "r²SCAN+rVV10 single point, 15 runs: from 3 s (3 atoms, 256 k-points, light settings) to 11 min (6 atoms, 1,800 k-points, spin-polarised) on 4 vCPUs (Intel Xeon), summing to 23 min.", "r²SCAN+rVV10 relaxation (6 atoms, 240 k-points, spin-polarised, 6 steps): 77 s on 4 vCPUs (Intel Xeon).", "r²SCAN+rVV10 relaxation (6 atoms, 1,800 k-points, spin-polarised, 4 steps): 4.0 min on 16 vCPUs (Intel Xeon).", "r²SCAN+rVV10 single point with band energies (6 atoms, 1,800 k-points, bands at 235 k-points, spin-polarised): 62 s on 16 vCPUs (Intel Xeon).", "r²SCAN+rVV10 single point with band energies, 3 runs (6 atoms, spin-polarised): from 53 s (64 k-points, bands at 15 k-points) to 9.3 min (1,800 k-points, bands at 45 k-points) on 4 vCPUs (Intel Xeon), summing to 14 min.", "r²SCAN+rVV10+SOC single point with band energies (6 atoms, 64 k-points, bands at 15 k-points): 2.8 min on 4 vCPUs (Intel Xeon).", "Together these used 4.6 vCPU-hours."]}}